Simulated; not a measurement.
{"formula": "Ba2Al3Ge", "space_group": "Pmm2", "property": "relaxed structure and formation energy", "method": {"name": "r²SCAN", "program": "dft", "known_error": "On alloys and other crystals with few anions or none in our tests, it missed measured formation enthalpies by 0.05 eV per atom and volumes by 1.5% on average. Its competing phases and elements may have used any of our builds. Put on one zero, their energies agreed within 0.13 meV per atom in nine of ten, but about one magnetic run in fifty ended in another state."}, "notes": ["A learned potential took the relaxation's first steps, and DFT finished it. No distortion of lower symmetry was looked for, except any that an order of spins or orbitals brings, so the crystal may be unstable against one.", "The hull is built from a list of measured and predicted phases of these elements, in the same method. Most of those were relaxed by a learned potential and then loosely by DFT, which in a few left the potential's cell as it was.", "The states at the Fermi level are averaged over about 0.1 eV.", "A label such as Ba1 counts that element's sites, in the structure's order.", "The formation energy is relative to bcc Ba, fcc Al and diamond Ge.", "Our list of phases has no other structure of this formula, so none was compared."], "structure": {"cell": {"a": 4.486, "b": 5.196, "c": 7.754}, "sites": [["Ba", "1a", 0, 0, 0], ["Ba", "1c", 0.5, 0, 0.4894], ["Al", "1b", 0, 0.5, 0.3268], ["Al", "1b", 0, 0.5, 0.6645], ["Al", "1d", 0.5, 0.5, 0.83], ["Ge", "1d", 0.5, 0.5, 0.1589]], "relaxed_in": "r²SCAN", "before_relaxation": {"source": "a calculated one from the Alexandria database", "space_group": "Pmm2", "cell": {"a": 4.516, "b": 5.163, "c": 7.778}, "sites": [["Ba", "1a", 0, 0, 0], ["Ba", "1c", 0.5, 0, 0.4908], ["Al", "1b", 0, 0.5, 0.328], ["Al", "1b", 0, 0.5, 0.6652], ["Al", "1d", 0.5, 0.5, 0.8302], ["Ge", "1d", 0.5, 0.5, 0.1596]]}}, "values": {"formation_energy_eV_per_atom": -0.431, "energy_above_hull_meV_per_atom": 28, "cohesive_energy_eV_per_atom": 3.55, "band_gap_eV": 0.0, "states_at_fermi_level_per_eV_per_atom": 0.49, "unenhanced_sommerfeld_coefficient_mJ_per_K2_per_mol_of_atoms": 1.16, "density_g_per_cm3": 3.93, "volume_Å3_per_atom": 30.12, "magnetic_order": "none", "dimensions_of_bonding": 3, "is_polar": true, "nearest_neighbours_Å": {"Al–Ge": 2.55, "Al–Al": 2.58, "Ba–Al": 3.63, "Ba–Ge": 3.65}, "neighbours": {"Ba1": "8 Al (2 at 3.63 and 6 at 3.68 Å), 4 Ge at 3.65 Å and 6 Ba (2 at 4.41, 2 at 4.49 and 2 at 4.55 Å)", "Ba2": "2 Ge at 3.65 Å, 10 Al (4 at 3.66, 4 at 3.69 and 2 at 3.70 Å) and 6 Ba (2 at 4.41, 2 at 4.49 and 2 at 4.55 Å)", "Al1": "2 Ge at 2.59 Å, 1 Al at 2.62 Å and 6 Ba (2 at 3.63 and 4 at 3.66 Å)", "Al2": "3 Al (2 at 2.58 and 1 at 2.62 Å) and 6 Ba (2 at 3.68 and 4 at 3.69 Å)", "Al3": "1 Ge at 2.55 Å, 2 Al at 2.58 Å and 6 Ba (4 at 3.68 and 2 at 3.70 Å)", "Ge": "3 Al (1 at 2.55 and 2 at 2.59 Å) and 6 Ba at 3.65 Å"}, "lowest_mixture_of_other_formulas": [{"formula": "Ba3Al2Ge2", "space_group": "Immm", "share_of_atoms": 0.583, "formation_energy_eV_per_atom": -0.586, "structure_is_from": "the Materials Project"}, {"formula": "BaAl4", "space_group": "I4/mmm", "share_of_atoms": 0.417, "formation_energy_eV_per_atom": -0.28, "structure_is_from": "the Materials Project"}], "energy_above_that_mixture_meV_per_atom": 28}, "notes_on_the_results": {"notes": ["The relaxed crystal is itself among the listed phases, one from Alexandria.", "No lower state came from starting with parallel or opposed spins. The first, coarse run had moments, which died in the relaxation."]}, "run_times": {"relaxation_and_ground_state": ["The learned potential PET-MAD, first guess at the structure, which DFT may not use (6 atoms): 14 s on 4 vCPUs (AMD EPYC).", "r²SCAN single point, 11 runs: from 5 s (6 atoms, 180 k-points, light settings) to 30 s (12 atoms, 100 k-points, spin-polarised, light settings) on 4 vCPUs, summing to 2.7 min.", "r²SCAN single point (12 atoms, 96 k-points, spin-polarised, light settings): 7 s on 16 vCPUs (AMD EPYC).", "r²SCAN relaxation, 2 runs (6 atoms, 224 k-points, spin-polarised, 5 steps): 81 to 86 s each on 4 vCPUs (Intel Xeon Platinum 8375C).", "r²SCAN single point with band energies (6 atoms, 240 k-points, bands at 215 k-points): 22 s on 4 vCPUs (Intel Xeon 6975P-C).", "Together these used 26 vCPU-minutes."]}}